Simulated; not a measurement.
{"formula": "Tl2Cu2ZrSe4", "space_group": "C2/m", "property": "relaxed structure and formation energy", "method": {"name": "r²SCAN", "program": "our DFT code", "known_error": "On compounds other than oxides and halides in our tests, it missed measured formation enthalpies by 0.06 eV per atom and volumes by 1.6% on average. Its competing phases and elements may have used any of our builds. Put on one zero, their energies agreed within 0.13 meV per atom in nine of ten, but about one magnetic run in fifty ended in another state."}, "notes": ["A learned potential took the relaxation's first steps, and DFT finished it. No distortion of lower symmetry was looked for, except any that an order of spins or orbitals brings, so the crystal may be unstable against one.", "The values with spin–orbit coupling rest on a further run, with no atom moved. All the others leave it out. In our tests on six compounds, our DFT code and VASP differed by 0.01 eV per atom on average in the coupling's effect on the formation energy.", "The hull is built from a list of measured and predicted phases of these elements, in the same method. Most of those were relaxed by a learned potential and then loosely by DFT, which in a few left the potential's cell as it was.", "In our tests the cohesive energies of 22 transition metals missed by 0.4 eV per atom on average, and a compound carries its elements' errors in proportion.", "Without spin–orbit coupling, which lowers free atoms of Tl, Pb, Bi and Po, the cohesive energy is too high.", "A label such as Se1 counts that element's sites, in the structure's order.", "Our list of phases has no other structure of this formula, so none was compared.", "r²SCAN puts Cu's and Ag's filled d levels too high, so such a compound's gap is typically 0.6 to 1.1 eV too narrow, and can close."], "caution": "Some of these results are doubtful; see the notes after them.", "values": {"formation_energy_eV_per_atom": -0.793, "energy_above_hull_meV_per_atom": 3, "cohesive_energy_eV_per_atom": 3.88, "band_gap_eV": 0.25, "gap_is_direct": true, "least_direct_gap_eV": 0.25, "density_g_per_cm3": 7.36, "volume_Å3_per_atom": 23.64, "magnetic_order": "none", "formation_energy_with_spin_orbit_eV_per_atom": -0.76, "band_gap_with_spin_orbit_eV": 0.24, "least_direct_gap_with_spin_orbit_eV": 0.24, "dimensions_of_bonding": 3, "is_polar": false, "nearest_neighbours_Å": {"Cu–Se": 2.42, "Zr–Se": 2.73, "Tl–Se": 3.21}, "neighbours": {"Tl": "7 Se at 3.21 to 3.56 Å, 3 Cu (1 at 3.61 and 2 at 3.71 Å) and 1 Tl at 3.79 Å", "Cu": "4 Se (1 at 2.42, 2 at 2.47 and 1 at 2.52 Å), 2 Cu at 2.72 Å and 2 Zr at 3.30 Å [CuSe₄ tetrahedron, angles 105 to 114°]", "Zr": "6 Se at 2.73 Å and 4 Cu at 3.30 Å [ZrSe₆ octahedron]", "Se1": "3 Cu (2 at 2.47 and 1 at 2.52 Å), 1 Zr at 2.73 Å and 3 Tl (2 at 3.21 and 1 at 3.48 Å)", "Se2": "1 Cu at 2.42 Å, 2 Zr at 2.73 Å and 4 Tl (2 at 3.35 and 2 at 3.56 Å)"}, "shortest_distances_of_other_pairs_Å": {"Zr–Zr": 3.92}, "lowest_mixture_of_other_formulas": [{"formula": "TlCuZrSe3", "space_group": "Cmcm", "share_of_atoms": 0.667, "formation_energy_eV_per_atom": -1.031, "structure_is_from": "the Materials Project"}, {"formula": "TlCu2Se2", "space_group": "I4/mmm", "share_of_atoms": 0.185, "formation_energy_eV_per_atom": -0.318, "structure_is_from": "the Materials Project"}, {"formula": "Tl2Se", "space_group": "P3", "share_of_atoms": 0.111, "formation_energy_eV_per_atom": -0.45, "structure_is_by_analogy": true}, {"formula": "Cu", "share_of_atoms": 0.037}], "energy_above_that_mixture_meV_per_atom": 3}, "structure": {"cell": {"a": 14.376, "b": 3.921, "c": 7.968, "beta": 108.67}, "sites": [["Tl", "4i", 0.1391, 0, 0.5739], ["Cu", "4i", 0.3173, 0, 0.0129], ["Zr", "2a", 0, 0, 0], ["Se", "4i", 0.1962, 0, 0.1816], ["Se", "4i", 0.4815, 0, 0.2248]], "relaxed_in": "r²SCAN", "before_relaxation": {"source": "a calculated one from the Alexandria database", "space_group": "C2/m", "cell": {"a": 14.447, "b": 3.943, "c": 8.042, "beta": 108.4}, "sites": [["Tl", "4i", 0.139, 0, 0.5786], ["Cu", "4i", 0.3191, 0, 0.0131], ["Zr", "2a", 0, 0, 0], ["Se", "4i", 0.1959, 0, 0.1821], ["Se", "4i", 0.4828, 0, 0.2259]]}}, "notes_on_the_results": {"notes": ["With a gap as narrow as this crystal's, r²SCAN can put the wrong valley lowest, as it does in Ge.", "Through its 7 Se, Tl shares faces with 3 Tl and 1 Zr, edges with 4 Tl, 3 Cu and 1 Zr, and corners with 7 Cu and 6 Zr. Through its 4 Se, Cu shares edges with 3 Tl, 2 Cu and 2 Zr, and corners with 7 Tl, 2 Cu (Cu–Se–Cu 105°) and 1 Zr. Through its 6 Se, Zr shares faces with 2 Tl, edges with 2 Tl, 4 Cu and 2 Zr, and corners with 12 Tl and 2 Cu.", "The formation energy is relative to hcp Tl, fcc Cu, ω-Zr (lower in r²SCAN than its usual form) and trigonal Se.", "No moments survive from a start with parallel spins.", "The band gap is direct, at Γ.", "Spin–orbit coupling changes the gap by at most a third, and on average narrows the direct gaps by under a third of the least one, so the bands are taken not to be inverted by it."]}, "run_times": {"relaxation_and_ground_state": ["The learned potential PET-MAD, first guess at the structure, which DFT may not use (9 atoms): 13 s on 4 vCPUs (AMD EPYC).", "Our DFT code, r²SCAN single point, 5 runs (9 atoms): from 11 s (60 k-points, light settings) to 27 s (192 k-points) on 4 vCPUs (Intel Xeon), summing to 82 s.", "Our DFT code, r²SCAN relaxation, 2 runs (9 atoms): 6 s (200 k-points, 2 steps) and 17 s (96 k-points, 7 steps) on 16 vCPUs.", "Our DFT code, r²SCAN single point with band energies (9 atoms, 108 k-points, bands at 178 k-points): 11 s on 16 vCPUs (AMD EPYC).", "Our DFT code, r²SCAN single point with band energies (9 atoms, 108 k-points, bands at 22 k-points): 11 s on 4 vCPUs (Intel Xeon).", "Our DFT code, r²SCAN+SOC single point with band energies, 2 runs (9 atoms, 60 k-points): 21 s (bands at 10 k-points) and 21 s (with a search for the band edges over many further k-points) on 16 vCPUs (Intel Xeon).", "Together these used 27 vCPU-minutes."]}}